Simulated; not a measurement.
{"formula": "Ag2SbSe3", "space_group": "Cmc2_1", "property": "Bader charges", "method": {"name": "r²SCAN+rVV10, with Bader's analysis of the density", "program": "our DFT code", "known_error": "In our tests on over 100 crystals, our DFT code's and VASP's mean charges of an element differed by 0.01 e in the median, and by about 0.3 e at most, in perchlorates, where our DFT code's match a calculation with all the electrons."}, "notes": ["A Bader charge is not an oxidation state: in a salt it's usually smaller, and in an alloy it also counts how the atoms share the space.", "Our own script averages the atoms' charges, and gives any maximum of the density on a bond between two like atoms of a non-metal or metalloid to those atoms.", "Electrons between the atoms, as in an electride, count as an atom's unless the density has a maximum there.", "The values leave out spin–orbit coupling."], "values": {"mean_charges_e": {"Ag": 0.34, "Sb": 0.96, "Se": -0.55}, "mean_basin_volumes_Å3": {"Ag": 23.5, "Sb": 28.8, "Se": 31.2}}, "structure": {"cell": {"a": 12.174, "b": 8.157, "c": 6.821}, "sites": [["Ag", "8b", 0.1725, 0.1623, 0], ["Sb", "4a", 0, 0.3154, 0.4675], ["Se", "4a", 0, 0.3007, 0.8431], ["Se", "8b", 0.1697, 0.1424, 0.3793]], "relaxed_in": "r²SCAN+rVV10", "starting_structure": "a calculated one from the Alexandria database"}, "ground_state": {"method": "r²SCAN+rVV10", "program": "our DFT code", "energy_above_hull_meV_per_atom": 123, "magnetic_order": "none"}, "notes_on_the_results": {"notes": ["The remaining notes are on the crystal's structure and ground state.", "Another structure of this formula, one from Alexandria in space group Pnma, lies 108 meV per atom below the crystal."]}, "run_times": {"this_property": ["Our DFT code, r²SCAN+rVV10 single point with Bader charges (12 atoms, 240 k-points): 26 s on 16 vCPUs (AMD EPYC)."]}}